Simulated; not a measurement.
{"formula": "CdP2", "space_group": "P4_32_12", "property": "the electronic and static permittivities, Born charges and optical vibrations at Γ", "method": {"name": "the dielectric response, starting from the crystal as relaxed in r²SCAN0", "program": "our DFT code", "run_in": "r²SCAN0", "by_quantity": ["birefringence: r²SCAN0, of the electrons alone, at long wavelengths; in size", "refractive index: r²SCAN0, of the electrons alone, at long wavelengths"], "in_general": "Perturbation theory gives the electronic permittivity and, except in most magnets, the Born charges. Where it can't take the ground state's functional, another stands in. Harmonic vibrations give the ions' part. Against measurements, r²SCAN's electronic permittivity was typically 5% off (HSE06's 2%), at worst 31% high or 66% low, and the top frequency 3%. Across 120 crystals, r²SCAN's static permittivity was typically 4% off below 20, and 21% above. Our DFT code gives the electrons' response and force constants. A repeat uses VASP. Our own scripts take slopes where runs give only forces or Berry phases, impose symmetry and sum rules, find the modes, and apply Gonze and Lee's formulas.", "caveats": ["Our DFT code calculated the response to a field and the vibrations at Γ by perturbation theory in r²SCAN0, for the relaxed crystal. The force constants come from a coarser k-mesh than usual, and are corrected by the change that r²SCAN shows between the two. The field's k-mesh was a little too coarse. So the response is corrected by two thirds of the change that r²SCAN shows from that mesh to a converged one, since HSE06's electronic permittivity changed by about that share in our tests."]}, "values": {"electronic_permittivity": 7.71, "static_permittivity": 9.4, "refractive_index": 2.776, "birefringence": 0.091, "lowest_optical_vibration_at_Γ_in_cm⁻¹": 42, "highest_vibration_at_Γ_without_the_longitudinal_shift_in_cm⁻¹": 491, "highest_vibration_at_Γ_with_the_longitudinal_shift_in_cm⁻¹": 491}, "structure": {"cell": {"a": 5.3, "c": 19.778}, "sites": [["Cd", "8b", 0.1289, 0.3471, 0.2014], ["P", "8b", 0.018, 0.0239, 0.6259], ["P", "8b", 0.1924, 0.7127, 0.4346]], "relaxed_in": "r²SCAN0", "starting_structure": "a calculated one from the Materials Project"}, "notes_on_the_results": {"notes": ["Our DFT code calculated the response to a field and the vibrations at Γ by perturbation theory in r²SCAN0, for the relaxed crystal. The force constants come from a coarser k-mesh than usual, and are corrected by the change that r²SCAN shows between the two. The field's k-mesh was a little too coarse. So the response is corrected by two thirds of the change that r²SCAN shows from that mesh to a converged one, since HSE06's electronic permittivity changed by about that share in our tests. Uncorrected, its mean is 7.53.", "Electronic permittivity ε∞, with the ions held: 7.87 in the plane of a and b and 7.37 along c, with a mean of 7.71. Well below the gap and above the vibrations, the mean gives a refractive index of 2.776, and the birefringence is 0.091, with the lower index for a field along c.", "Born charges in e, as means over directions: Cd +1.84 (principal values +1.46, +1.84 and +2.23), P1 −0.98 (principal values −1.38, −1.23 and −0.34), P2 −0.86 (principal values −1.41, −1.04 and −0.12).", "Static permittivity, with the ions free and the cell held: 9.54 in the plane of a and b and 9.13 along c, with a mean of 9.40. Of the 1.70 that the ions add to the mean, 0.57 comes from the vibration at 186 cm⁻¹ (kinetic energy 64% P and 36% Cd), 0.43 from that at 208 cm⁻¹ (64% P and 36% Cd) and 0.18 from that at 124 cm⁻¹ (81% P and 19% Cd). The polar vibrations' mean frequency, weighted by what each adds and taken over inverse squares, is 180 cm⁻¹. That leaves out those under 85 cm⁻¹, which together add only 0.07.", "Optical vibrations at Γ, without the longitudinal shift, run from 42 to 491 cm⁻¹, and number 69. The lowest one's kinetic energy is 70% Cd and 30% P, and the highest one's 100% P. With the field that a long polar wave brings, the highest frequency in any direction is 491 cm⁻¹."]}, "run_times": {"this_calculation": ["Our DFT code, r²SCAN0 DFPT Γ-point phonons with their ground state (24 atoms, 16 k-points): 49 min on 32 vCPUs (Intel Xeon).", "Our DFT code, r²SCAN DFPT Γ-point phonons with their ground state, 2 runs (24 atoms): 5.9 min (16 k-points) and 6.1 min (32 k-points) on 16 vCPUs.", "Our DFT code, r²SCAN0 single point (24 atoms, 16 k-points): 2.6 min on 16 vCPUs (AMD EPYC).", "Our DFT code, r²SCAN0 DFPT permittivity and Born charges with their ground state (24 atoms, 16 k-points): 7.5 min on 32 vCPUs (AMD EPYC).", "Our DFT code, r²SCAN DFPT permittivity and Born charges with their ground state, 2 runs (24 atoms): 80 s (16 k-points) and 6.0 min (32 k-points, 400-point k-mesh for the field's response in a reduced basis) on 16 vCPUs.", "Together these used 36 vCPU-hours."]}}